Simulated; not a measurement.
{"formula": "CsNa2Te2", "space_group": "P2_1/m", "property": "orbital make-up of the electronic states", "method": {"name": "r²SCAN+rVV10, with Löwdin's projections of the states", "program": "our DFT code", "known_error": "In our tests on 61 crystals, our DFT code and VASP agreed within 0.05 eV on a centre and 1 point on a share nine times in ten, but another choice of orbitals often changes a share by 10 to 60% of itself, and typically moves a centre by 0.1 eV, or by 0.3 for an early metal's d and 0.7 for a metal's p."}, "notes": ["Our DFT code projects the states on free atoms' orbitals, made orthogonal by Löwdin's method, and our own script averages over energy, so counts and shares are approximate.", "A shell's centre is the mean energy of the middle 80% of its filled states, over all its element's atoms, and its marks are the means around their 10% and 90% points. Its count includes its share of the bonds, so a formally empty shell has one too.", "Energies are from the Fermi level, and states are counted down to −17 eV. A shell may have gaps between its marks, so its centre is a mean and needn't be a level. Weight in a distant band can pull a mark far out, and the centre too.", "Densities of states are of both spins, and are converged to about 5%, except beside narrow peaks and in dips. Those at the Fermi level are averaged over about 0.1 eV, so beside a steep edge they take in its tail.", "The empty d shell of Cs isn't projected on, though those of Ca, Sr and Ba are. So the other atoms' figures take in part of that weight, and can read up to about a fifth higher than they would beside one of those three.", "The rest of the states lies in shells that aren't named, such as most elements' outer s, or in no orbital, as between the atoms. Most metals' empty p shells aren't projected on, so their neighbours' counts and shares take in part of that weight.", "These states are calculated without spin–orbit coupling, which would split Cs 5p and Te 5p."], "structure": {"cell": {"a": 5.304, "b": 5.623, "c": 12.427, "beta": 94.45}, "sites": [["Cs", "2e", 0.2152, 0.25, 0.2713], ["Na", "2e", 0.3554, 0.25, 0.872], ["Na", "2e", 0.7497, 0.25, 0.4985], ["Te", "2e", 0.2728, 0.25, 0.6273], ["Te", "2e", 0.8926, 0.25, 0.9971]], "relaxed_in": "r²SCAN+rVV10", "starting_structure": "a calculated one from the Alexandria database"}, "values": {"filled_shells": {"Cs 5p": {"electrons_per_atom": 6.0, "centre_eV": -9.67, "lower_mark_eV": -9.9, "upper_mark_eV": -9.5}, "Te 5s": {"electrons_per_atom": 1.8, "centre_eV": -10.84, "lower_mark_eV": -12.4, "upper_mark_eV": -9.3}, "Te 5p": {"electrons_per_atom": 5.0, "centre_eV": -2.27, "lower_mark_eV": -4.0, "upper_mark_eV": -1.5}}, "states_at_the_fermi_level_per_eV_per_atom": 0.056, "mean_states_per_eV_per_atom_in_ranges_from_the_fermi_level": {"−1.5 to 0 eV": 0.15, "−0.3 to 0 eV": 0.05, "0 to 0.3 eV": 0.058, "0 to 1.5 eV": 0.13}, "shares_at_the_fermi_level_percent": {"Te 5p": 83, "Te 5s": 8, "the rest": 9}, "states_at_the_fermi_level_per_eV_per_atom_of_its_element": {"Te 5s": 0.011, "Te 5p": 0.12}}, "ground_state": {"method": "r²SCAN+rVV10", "program": "our DFT code", "energy_above_hull_meV_per_atom": 51, "magnetic_order": "none"}, "notes_on_the_results": {"notes": ["Within 1.5 eV of the Fermi level the density of states, per eV and atom and averaged over about 0.1 eV, is highest (0.81) at the lower end of that range. Within 1.5 eV of the Fermi level it is lowest (0.036) at the upper end of that range."]}, "run_times": {"this_property": ["Our DFT code, r²SCAN+rVV10 single point with density of states (10 atoms, 147 k-points, 936-point k-mesh for the density of states): 32 s on 16 vCPUs (AMD EPYC)."]}}